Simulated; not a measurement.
{"formula": "Bi3BS6", "space_group": "Cmc2_1", "property": "elastic stiffness", "method": {"name": "r²SCAN, from the stresses under strains of about 1% with the atoms relaxed, at 0 K", "program": "dft", "known_error": "In our tests of r²SCAN on semiconductors and insulators without moments, the bulk modulus was typically 6% from the measured one (167 crystals), and the shear modulus 4%, mostly too high (57)."}, "notes": ["The constants are the independent ones, in Voigt's notation, with x along a and y in the plane of a and b.", "The first three moduli are a polycrystal's, as Hill's means of Reuss's and Voigt's bounds, and they give the sound speeds and the Debye temperature. The hydrostatic bulk modulus is a single crystal's, in the limit of zero pressure. The minimum conductivity is Cahill's estimate of what vibrations alone would carry in the same solid fully disordered, at high temperature, and isn't the crystal's.", "An elastically stable crystal can still have unstable vibrations.", "The values leave out spin–orbit coupling.", "The remaining notes are on the crystal's structure and ground state.", "Without spin–orbit coupling, the gap in r²SCAN of a compound of Pb, Bi or Po can be far wider than the real one, as it is in PbTe and Bi₂Te₃.", "With spin–orbit coupling a gap in r²SCAN is usually too narrow, so it needn't be nearer the real one than the gap without."], "values": {"bulk_modulus_GPa": 54.5, "shear_modulus_GPa": 14.6, "young_modulus_GPa": 40.2, "poisson_ratio": 0.38, "elastically_stable": true, "elastic_constants_GPa": {"C11": 90.5, "C12": 25.7, "C13": 58.7, "C22": 67.9, "C23": 49.4, "C33": 93.7, "C44": 9.5, "C55": 13.5, "C66": 15.5}, "density_g_per_cm3": 5.91, "hydrostatic_bulk_modulus_GPa": 51.2, "bulk_modulus_bounds_GPa": [51.2, 57.7], "shear_modulus_bounds_GPa": [13.6, 15.6], "universal_anisotropy_index": 0.86, "bulk_over_shear_modulus": 3.73, "young_moduli_along_x_y_z_GPa": [53.1, 41.3, 37.9], "linear_compressibilities_along_x_y_z_per_TPa": [8.16, 12.3, -0.93], "longitudinal_sound_speed_km_per_s": 3.54, "transverse_sound_speed_km_per_s": 1.57, "mean_sound_speed_km_per_s": 1.77, "debye_temperature_K": 185, "minimum_lattice_thermal_conductivity_W_per_m_K": 0.46}, "structure": {"cell": {"a": 10.808, "b": 13.447, "c": 6.423}, "sites": [["Bi", "4a", 0, 0.1059, 0], ["Bi", "8b", 0.1842, 0.3932, 0.0679], ["B", "4a", 0, 0.3053, 0.6242], ["S", "4a", 0, 0.2889, 0.3272], ["S", "4a", 0, 0.44, 0.734], ["S", "8b", 0.1474, 0.2451, 0.7522], ["S", "8b", 0.16, 0.0232, 0.2939]], "relaxed_in": "r²SCAN", "starting_structure": "a calculated one from the Alexandria database"}, "ground_state": {"method": "r²SCAN", "program": "dft", "energy_above_hull_meV_per_atom": 73, "magnetic_order": "none"}, "run_times": {"this_property": ["r²SCAN relaxation in a fixed cell for the elastic constants, 7 runs (20 atoms, 48 k-points): from 16 s (4 steps) to 51 s (8 steps) on 16 vCPUs (AMD EPYC), summing to 4.4 min."]}}